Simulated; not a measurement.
{"formula": "Rb4PbBr6", "space_group": "R-3c", "property": "band gap", "method": {"name": "HSE06, without phonons or spin–orbit coupling, but for the values that name the coupling", "program": "dft", "known_error": "In our tests on ten halides of Tl or Pb, HSE06 without spin–orbit coupling missed the measured gap by 0.3 eV on average, either way."}, "notes": ["HSE06's band edges were sought on its k-mesh, at points where the ground state's bands lie at or near their edges, and where its own levels pointed to a narrower gap. So a place that symmetry doesn't fix is usually taken from those bands, and is only rough.", "The change that spin–orbit coupling makes to the gap is from HSE06 made self-consistent with it.", "In our tests on five halides of Tl or Pb, HSE06's gap with the coupling was 0.4 to 1.0 eV narrower than the measured one.", "Coordinates of k are in the reciprocal axes of the conventional cell."], "values": {"band_gap_eV": 4.77, "gap_type": "indirect", "valence_top_at": "zone-boundary point k = (0, 0, 1.5)", "conduction_bottom_at": "Γ", "least_direct_gap_eV": 4.85, "least_direct_gap_at": "near k = (0, 0, 1.45)", "band_gap_with_spin_orbit_eV": 3.89, "least_direct_gap_with_spin_orbit_eV": 3.93}, "structure": {"cell": {"a": 13.19, "c": 16.374}, "sites": [["Rb", "6a", 0, 0, 0.25], ["Rb", "18e", 0.3823, 0, 0.25], ["Pb", "6b", 0, 0, 0], ["Br", "36f", 0.0338, 0.2004, 0.3931]], "relaxed_in": "r²SCAN+rVV10", "starting_structure": "a measured one from the Crystallography Open Database"}, "ground_state": {"method": "r²SCAN+rVV10", "program": "dft", "energy_above_hull_meV_per_atom": 0, "band_gap_eV": 4.27, "band_gap_with_spin_orbit_eV": 3.42, "magnetic_order": "none"}, "run_times": {"this_property": ["HSE06 single point with band energies (22 atoms, 2×2×2 k-mesh, bands at 2 k-points): 23 s on 32 vCPUs (AMD EPYC).", "HSE06 single point with band energies (22 atoms, 4 k-points, bands at 3 k-points): 18 s on 16 vCPUs (AMD EPYC).", "HSE06+SOC single point with band energies (22 atoms, 4 k-points, bands at 3 k-points): 2.5 min on 32 vCPUs (AMD EPYC).", "Together these used 97 vCPU-minutes."]}}